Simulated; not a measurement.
{"formula": "Hf3Fe8Ga", "space_group": "R3m", "property": "magnetic ground state among collinear orders", "method": {"name": "r²SCAN", "program": "dft", "known_error": "On metals of V to Ni other than oxides and halides in our tests, it told rightly whether a magnet has a net moment or is an antiferromagnet in 82 of 96, made strong magnets' net moments 14% too large on average, and gave moments to 13 of 22 that have no magnetic order. Its competing phases and elements may have used any of our builds. Put on one zero, their energies agreed within 0.13 meV per atom in nine of ten, but about one magnetic run in fifty ended in another state."}, "notes": ["The moments are spins alone, and a site's is that within a sphere whose radius is about 0.4 of its atom's shortest bond.", "A label such as Hf1 counts that element's sites, in the structure's order.", "The values with spin–orbit coupling rest on a further run, with no atom moved and the spins started along c. All the others leave it out.", "Moments that are too large can reverse the polarisation's sign, as they do in iron.", "r²SCAN puts the magnetic metals Cr, Fe and Co too low in energy beside many of their compounds, so one that has been made can seem unstable, most of all where that element is among its competing phases.", "In our tests r²SCAN made most magnetic metals' net moments too large, a few by over half. A weak moment can be several times too large, and even a large one may not be real."], "caution": "Some of these results are doubtful; see the notes after them.", "structure": {"cell": {"a": 4.919, "c": 24.044}, "sites": [["Hf", "3a", 0, 0, 0], ["Hf", "3a", 0, 0, 0.1274], ["Hf", "3a", 0, 0, 0.5064], ["Fe", "3a", 0, 0, 0.3146], ["Fe", "3a", 0, 0, 0.8149], ["Fe", "9b", 0.1664, 0.8336, 0.3979], ["Fe", "9b", 0.1676, 0.8324, 0.8987], ["Ga", "3a", 0, 0, 0.6299]], "relaxed_in": "r²SCAN", "starting_structure": "a calculated one from the Alexandria database"}, "values": {"magnetic_order": "ferrimagnetic", "kind_of_order_is_decided_in_this_method": true, "net_moment_μB_per_formula_unit": 15.3, "magnetisation_T": 1.06, "site_moments_μB": {"Hf1": -0.56, "Hf2": -0.56, "Hf3": -0.52, "Fe1": 2.39, "Fe2": 2.43, "Fe3": 2.42, "Fe4": 2.39, "Ga": -0.1}, "spin_polarisation_at_fermi_level_percent": -13, "with_spin_orbit": {"sizes_of_spin_moments_μB": {"Hf": 0.54, "Fe": 2.4}, "net_spin_moment_μB_per_formula_unit": 15.24}, "without_it_on_the_same_k_points": {"sizes_of_spin_moments_μB": {"Hf": 0.55, "Fe": 2.4}, "net_spin_moment_μB_per_formula_unit": 15.2}, "list_of_orders": [{"order": "parallel spins on Fe1, Fe2, Fe3 and Fe4 with Hf1, Hf2 and Hf3 opposed", "energy_meV_per_magnetic_atom": 0}, {"order": "spins opposed in all of the Fe1–Fe4 pairs at 2.44 Å, none of the Fe1–Fe3 pairs at 2.45 Å, none of the Fe2–Fe3 pairs at 2.46 Å and none of the Fe2–Fe4 pairs at 2.47 Å", "energy_meV_per_magnetic_atom": 34}, {"order": "spins opposed in none of the Fe1–Fe4 pairs at 2.44 Å, all of the Fe1–Fe3 pairs at 2.45 Å, none of the Fe2–Fe3 pairs at 2.46 Å and none of the Fe2–Fe4 pairs at 2.47 Å", "energy_meV_per_magnetic_atom": 66}]}, "ground_state": {"method": "r²SCAN", "program": "dft", "energy_above_hull_meV_per_atom": 37}, "notes_on_the_results": {"notes": ["By their coarse meshes of k-points, the list's energies can be several meV off.", "The polarisation is averaged over about 0.1 eV, and is negative since it favours the minority spin.", "This is the lowest state found from 28 collinear starts. The list's distances and energies, per Fe, are from rougher runs with fewer k-points, on the structure relaxed from parallel spins. With the two compared states relaxed and with the full k-points, the best other state whose large spins aren't parallel lies 29 meV per Fe higher. The best other state turns over less often than the simplest orders do, as with two layers up and two down, or unevenly, as with one spin in four. Against parallel spins, the lowest of the simplest lies at +102 meV per Fe with the full k-points. The list leaves out further states, from +85 up."]}}